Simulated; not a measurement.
{"material": "amorphous Y₀.₈Zr₀.₂O₁.₆ on GaSb", "family": "amorphous insulators on silicon, germanium and other cubic channels", "design": {"channel": "GaSb", "host": "Y", "guest": "Zr", "share": 0.2, "nitrogen": 0}, "what": "one cell of amorphous Y₀.₈Zr₀.₂O₁.₆", "formula": "Y32Zr8O64", "method": "Quenched from the melt with the learned potential PET-MAD, which also gave the vibrations, and relaxed with its cell in r²SCAN (our DFT code). The gap with vibrations is from one snapshot, so its difference from the gap at rest is noisy. A gap is at Γ. It passes over one filled level for every 20 anions, and up to as many empty ones that are spread over fewer than ten atoms. The optical permittivity is from r²SCAN in VASP.", "check_against_measurements": {"summary": "This method failed its check, against internal photoemission from one group on 12 channels and photoemission from seven groups on silicon. Between channels, a change in the insulator's conduction edge over the channel's valence edge was 0.68 eV off (root mean square), where 0.5 was allowed and predicting no change gives 0.70. A change of insulator was 0.69 eV off for electrons, against 0.64, and 0.87 for holes, against 0.92. Without silica, both were about twice as far off as predicting no change. Against internal photoemission, the conduction edges of insulators other than silica lay 0.5 eV too low on silicon, on average, and 0.5 eV too high on germanium. Barriers for holes were 0.7 eV too high on average, and Al₂O₃'s and HfO₂'s on silicon 0.9 to 2.3 eV too high. Nine of the alloy channels weren't compared, SiGe among them. The channel's gap, which the barrier for electrons subtracts, is unchecked, as are the density, the permittivity and the bonds.", "properties": {}}, "caveats": ["By our own rule, a cell is partly crystallised if its cations' strongest Bragg peak is over half a perfect crystal's. Glassy ones have 0.15 to 0.4 of it, and some lie between.", "The hybrid's gaps of these glasses can miss those of real films by about 2 eV either way. Silica's is 9.9 eV against a measured 8.9 (Afanas'ev and Stesmans, 2000)."], "quench_ps": 14.1, "partly_crystallised": false, "density_g_cm3": 4.963, "optical_permittivity_zz": 3.851, "gap_ev": {"r2scan": 4.195, "hse06": 5.195, "dielectric_dependent_pbe0": 6.023, "dielectric_dependent_pbe0_with_vibrations": 5.696}, "cations": {"Y": {"anions_around": 6.375, "median_bond_angstrom": 2.305}, "Zr": {"anions_around": 5.875, "median_bond_angstrom": 2.101}}, "largest_force_left_ev_angstrom": 0.044, "structure_from_learned_potential": {"lattice_angstrom": [[11.567, 0.0, 0.0], [0.0, 11.567, 0.0], [0.0, 0.0, 11.567]], "sites_fractional": [["O", 0.0109, 0.5263, 0.539], ["O", 0.7644, 0.2349, 0.0864], ["Y", 0.6103, 0.7827, 0.5983], ["O", 0.4832, 0.93, 0.6708], ["Y", 0.4278, 0.4403, 0.3148], ["Zr", 0.696, 0.4024, 0.1398], ["O", 0.3551, 0.7303, 0.1299], ["O", 0.0524, 0.9905, 0.5349], ["Zr", 0.3776, 0.9749, 0.5246], ["O", 0.2417, 0.1795, 0.9552], ["O", 0.6095, 0.1658, 0.6143], ["Zr", 0.7694, 0.2511, 0.6702], ["Y", 0.6246, 0.2092, 0.424], ["O", 0.7168, 0.9308, 0.682], ["O", 0.9676, 0.7835, 0.5885], ["Y", 0.6186, 0.1318, 0.1401], ["Y", 0.2158, 0.6328, 0.2132], ["O", 0.0241, 0.9578, 0.1521], ["Y", 0.4316, 0.8348, 0.261], ["O", 0.7723, 0.9586, 0.1177], ["Y", 0.6186, 0.4834, 0.5929], ["Zr", 0.1569, 0.431, 0.5611], ["Y", 0.93, 0.8031, 0.0919], ["Y", 0.9795, 0.6753, 0.3946], ["O", 0.8998, 0.9799, 0.3507], ["Y", 0.6889, 0.6379, 0.327], ["O", 0.2737, 0.3777, 0.4435], ["O", 0.6244, 0.4608, 0.9895], ["Zr", 0.7492, 0.9079, 0.2932], ["O", 0.297, 0.948, 0.3606], ["O", 0.2706, 0.8464, 0.5947], ["Zr", 0.9761, 0.4639, 0.1438], ["O", 0.8546, 0.7498, 0.264], ["Y", 0.3606, 0.6878, 0.5169], ["O", 0.2437, 0.57, 0.6131], ["O", 0.4748, 0.0077, 0.175], ["Y", 0.3009, 0.3297, 0.0507], ["Y", 0.2586, 0.1445, 0.7763], ["O", 0.8116, 0.5824, 0.4625], ["O", 0.605, 0.294, 0.2458], ["O", 0.6159, 0.7955, 0.2195], ["Y", 0.1424, 0.311, 0.3028], ["Y", 0.0865, 0.6613, 0.9061], ["O", 0.7086, 0.6376, 0.6988], ["Y", 0.8884, 0.6252, 0.6437], ["O", 0.4436, 0.1233, 0.4251], ["O", 0.2865, 0.9579, 0.8629], ["Y", 0.8699, 0.2584, 0.9238], ["O", 0.9398, 0.587, 0.8169], ["O", 0.7475, 0.3452, 0.5173], ["O", 0.0487, 0.3063, 0.4798], ["O", 0.1215, 0.7638, 0.3213], ["Y", 0.3526, 0.5316, 0.7618], ["Y", 0.4023, 0.81, 0.8196], ["O", 0.2614, 0.0241, 0.1199], ["O", 0.3301, 0.4897, 0.1529], ["O", 0.9281, 0.2696, 0.7407], ["O", 0.5651, 0.6207, 0.4745], ["O", 0.3279, 0.2712, 0.2354], ["Y", 0.1167, 0.0142, 0.9861], ["O", 0.0425, 0.8368, 0.9247], ["O", 0.7095, 0.1736, 0.8285], ["O", 0.9797, 0.145, 0.0118], ["Y", 0.5449, 0.3205, 0.8617], ["Y", 0.4632, 0.5798, 0.051], ["O", 0.4557, 0.6757, 0.6864], ["O", 0.5278, 0.7139, 0.934], ["O", 0.5537, 0.962, 0.9107], ["O", 0.3937, 0.4397, 0.9237], ["O", 0.4512, 0.1575, 0.7939], ["Y", 0.1132, 0.8899, 0.6817], ["O", 0.1187, 0.3781, 0.1106], ["Y", 0.8574, 0.9462, 0.5447], ["Y", 0.895, 0.4099, 0.4141], ["O", 0.7085, 0.4, 0.76], ["Y", 0.9114, 0.1182, 0.1818], ["O", 0.7861, 0.7229, 0.9917], ["Y", 0.3946, 0.2692, 0.5696], ["O", 0.218, 0.3228, 0.6835], ["O", 0.9486, 0.3004, 0.2534], ["O", 0.8092, 0.489, 0.2422], ["Y", 0.6431, 0.8334, 0.0241], ["O", 0.2811, 0.1062, 0.5918], ["O", 0.487, 0.2232, 0.0284], ["Y", 0.0954, 0.9504, 0.3408], ["O", 0.474, 0.3999, 0.6938], ["O", 0.5743, 0.5281, 0.2094], ["O", 0.4731, 0.8376, 0.4548], ["O", 0.858, 0.4351, 0.0134], ["Zr", 0.3258, 0.097, 0.263], ["O", 0.5176, 0.3642, 0.4644], ["O", 0.7282, 0.8326, 0.4521], ["Y", 0.7558, 0.5668, 0.8832], ["O", 0.089, 0.0574, 0.7653], ["O", 0.342, 0.6135, 0.3509], ["Y", 0.0355, 0.1655, 0.6106], ["O", 0.1526, 0.128, 0.3055], ["O", 0.8544, 0.1323, 0.5685], ["O", 0.0496, 0.5153, 0.3055], ["Zr", 0.599, 0.0436, 0.7515], ["O", 0.0426, 0.6277, 0.0881], ["O", 0.2651, 0.6746, 0.8542], ["Y", 0.3985, 0.056, 0.9879], ["O", 0.6899, 0.0735, 0.3091]]}, "structure_after_r2scan": {"lattice_angstrom": [[11.619, 0.151, -0.033], [0.151, 11.448, 0.03], [-0.033, 0.03, 11.569]], "sites_fractional": [["O", 0.0116, 0.5229, 0.5412], ["O", 0.7592, 0.235, 0.086], ["Y", 0.6115, 0.7842, 0.5973], ["O", 0.4844, 0.9297, 0.6729], ["Y", 0.4324, 0.4375, 0.3119], ["Zr", 0.6952, 0.405, 0.1394], ["O", 0.3486, 0.7328, 0.122], ["O", 0.0535, 0.9839, 0.5363], ["Zr", 0.3768, 0.9749, 0.5259], ["O", 0.2391, 0.1798, 0.9554], ["O", 0.6075, 0.1699, 0.6146], ["Zr", 0.7681, 0.2496, 0.6705], ["Y", 0.6268, 0.2102, 0.4243], ["O", 0.7166, 0.9323, 0.6808], ["O", 0.9686, 0.7795, 0.5955], ["Y", 0.6135, 0.1343, 0.1402], ["Y", 0.2157, 0.6356, 0.2112], ["O", 0.0246, 0.9584, 0.1532], ["Y", 0.4301, 0.8217, 0.2643], ["O", 0.7729, 0.9541, 0.1174], ["Y", 0.6159, 0.4867, 0.5979], ["Zr", 0.1616, 0.4297, 0.5565], ["Y", 0.9262, 0.8076, 0.0902], ["Y", 0.9797, 0.6767, 0.3985], ["O", 0.9017, 0.9712, 0.3526], ["Y", 0.6908, 0.6371, 0.3271], ["O", 0.276, 0.382, 0.4361], ["O", 0.6215, 0.4616, 0.9881], ["Zr", 0.7501, 0.9064, 0.2936], ["O", 0.2985, 0.9428, 0.3634], ["O", 0.2764, 0.8459, 0.6039], ["Zr", 0.9739, 0.4663, 0.1459], ["O", 0.8545, 0.7482, 0.2622], ["Y", 0.3637, 0.6875, 0.515], ["O", 0.2423, 0.5737, 0.6003], ["O", 0.4758, 0.0057, 0.1766], ["Y", 0.3, 0.3302, 0.0496], ["Y", 0.2562, 0.1471, 0.7761], ["O", 0.8162, 0.5843, 0.4621], ["O", 0.5986, 0.2986, 0.2457], ["O", 0.6155, 0.7958, 0.2217], ["Y", 0.1451, 0.3106, 0.3012], ["Y", 0.0829, 0.6604, 0.9067], ["O", 0.7095, 0.6388, 0.6993], ["Y", 0.889, 0.6208, 0.6466], ["O", 0.4479, 0.1192, 0.4268], ["O", 0.2874, 0.9583, 0.8614], ["Y", 0.8647, 0.2607, 0.9232], ["O", 0.9383, 0.5844, 0.8214], ["O", 0.7473, 0.3481, 0.5193], ["O", 0.0546, 0.3036, 0.4801], ["O", 0.1233, 0.7608, 0.3266], ["Y", 0.3424, 0.524, 0.7557], ["Y", 0.3973, 0.8052, 0.8109], ["O", 0.2613, 0.0209, 0.121], ["O", 0.3297, 0.4895, 0.1532], ["O", 0.9262, 0.2637, 0.7398], ["O", 0.5687, 0.6216, 0.4736], ["O", 0.3294, 0.2667, 0.2323], ["Y", 0.1163, 0.0153, 0.9878], ["O", 0.0409, 0.8392, 0.9233], ["O", 0.7076, 0.1727, 0.8283], ["O", 0.9752, 0.1453, 0.0124], ["Y", 0.5452, 0.3214, 0.8631], ["Y", 0.4597, 0.5805, 0.0476], ["O", 0.4562, 0.6653, 0.6834], ["O", 0.5246, 0.7174, 0.9331], ["O", 0.5583, 0.97, 0.9142], ["O", 0.39, 0.4427, 0.9231], ["O", 0.4484, 0.162, 0.7865], ["Y", 0.1158, 0.8849, 0.6882], ["O", 0.1183, 0.3815, 0.1106], ["Y", 0.8587, 0.942, 0.5463], ["Y", 0.8971, 0.4084, 0.4165], ["O", 0.712, 0.4, 0.764], ["Y", 0.9061, 0.1186, 0.1828], ["O", 0.7837, 0.7239, 0.9918], ["Y", 0.4063, 0.2647, 0.5792], ["O", 0.2346, 0.3384, 0.6893], ["O", 0.9505, 0.2993, 0.2529], ["O", 0.8071, 0.4867, 0.2445], ["Y", 0.6391, 0.8338, 0.0271], ["O", 0.2796, 0.1118, 0.5906], ["O", 0.4822, 0.2226, 0.0249], ["Y", 0.0971, 0.9496, 0.3413], ["O", 0.4785, 0.4013, 0.6976], ["O", 0.5736, 0.5326, 0.2063], ["O", 0.4758, 0.8383, 0.4581], ["O", 0.8538, 0.4365, 0.0173], ["Zr", 0.3281, 0.0923, 0.2645], ["O", 0.5174, 0.3658, 0.4679], ["O", 0.7291, 0.8326, 0.4528], ["Y", 0.7528, 0.5691, 0.8839], ["O", 0.0902, 0.0578, 0.7632], ["O", 0.3564, 0.6307, 0.3394], ["Y", 0.0325, 0.1604, 0.6063], ["O", 0.157, 0.1263, 0.3092], ["O", 0.8524, 0.1314, 0.5636], ["O", 0.0467, 0.5142, 0.3075], ["Zr", 0.598, 0.0441, 0.7535], ["O", 0.041, 0.6303, 0.089], ["O", 0.2552, 0.6772, 0.8401], ["Y", 0.3957, 0.0529, 0.9895], ["O", 0.7007, 0.0801, 0.3049]]}, "run_times": ["r²SCAN and HSE06 on the channel's crystal in our DFT code (8 atoms): 64 s on 16 vCPUs (AMD EPYC).", "melt, quench and vibrations of the glass with PET-MAD, 6 runs (104 atoms): 812 to 2,100 s each on 4 vCPUs (AMD EPYC, Intel Xeon).", "r²SCAN relaxation of the glass in our DFT code, 6 runs (104 atoms): 89 to 534 s each on 16 vCPUs (AMD EPYC).", "levels of the glass in our DFT code, once with HSE06 and twice with dielectric-dependent PBE0, 6 runs (104 atoms): 220 to 393 s each on 16 vCPUs (AMD EPYC).", "melt and quench of the insulator on the channel with PET-MAD, 10 runs (243 atoms): 557 to 1,540 s each on 16 vCPUs (AMD EPYC, Intel Xeon).", "r²SCAN relaxation of the stack in our DFT code, 10 runs (243 atoms): 307 to 1,612 s each on 16 vCPUs (AMD EPYC, Intel Xeon)."]}